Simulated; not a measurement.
{"material": "amorphous SiO₂/largely crystalline HfO₂ with an oxide layer of 75% Ho and 25% Ba", "family": "dipole layers between amorphous silica and largely crystalline hafnia", "design": {"dopant": "Ba", "codopant": "Ho", "share": 75}, "added_cations_1e14_per_cm2": {"Ba": 1.81, "Ho": 5.44}, "method": "Learned potentials made this structure. NEP89 quenched the two films, and PET-MAD relaxed them, and then, with every mass set to 25 u, melted the middle of the stack at 5000 K, held it at 3200 K for 4.5 ps, cooled it to 1400 K in 9 ps and then to 100 K, and relaxed it. r²SCAN in our DFT code at 500 eV (PAW, Γ point, dipole correction) then relaxed it for up to 12 steps, towards 0.12 eV/Å. Atoms tagged 0 stayed where the potentials put them, and those tagged 2 moved as one body. The undoped stacks' and crystalline oxides' values were calculated beforehand in our DFT code, with the same PAW files. A threshold shift is the vacuum step of a blank, which is the same stack with a layer of HfO₂, less this stack's. The learned potential is poor for open 4f shells, so it melted Y in place of Ho, and only the DFT relaxation tells the two apart. There Ho is trivalent, with its 4f electrons held in the core, so their levels are left out of the gap.", "check_against_measurements": "This method missed its check: for six elements, differences between mean shifts were 0.32 V off, where 0.25 was allowed and predicting no change gives 0.44. That supports a large change's direction, and not its size. The other quantities are unchecked. No measured shift was compared for Ba. No measured shift was compared for Ho.", "limits": "There is no silicon channel, gate metal or fixed charge, and the layer was put at the interface by hand. The potentials have no explicit long-range electrostatics. PET-MAD's energies favour large dipoles more than r²SCAN's do, so it probably exaggerates differences between layers. The slab's free faces can set its gap. The melt's height is fixed by an assumed volume for each oxide, which the added thickness mostly repeats.", "note": "This is one small glass. Its step scatters from glass to glass by 0.6 to 1.2 V, depending on the layer, so only the mean of many is a prediction. A state's shares are as our DFT code divides it among the atoms, and another division would give other shares.", "caution": "Some of these results are doubtful; see the notes after them.", "zero_of_the_shifts": "The blank only adds HfO₂ to HfO₂, which should shift nothing, yet its vacuum step lies 0.26 ± 0.05 V from that of the stack with no layer, for an unknown cause. So the zero of these shifts is unsure by about that much, and those from the blank were mostly more negative than the measured ones.", "threshold_shift_of_all_cells_V": {"mean": -0.553, "standard_error": 0.078, "cells": 128, "mean_from_the_stack_with_no_layer": -0.289}, "r2SCAN": {"vacuum_step_hafnia_less_silica_eV": -1.562, "slab_gap_eV": 3.684, "highest_filled_state_shares": {"O": 0.96, "Si": 0.03, "Hf": 0.0, "Ho": 0.01, "Ba": 0.0}, "lowest_empty_state_shares": {"O": 0.39, "Si": 0.0, "Hf": 0.6, "Ho": 0.0, "Ba": 0.0}, "threshold_shift_V": 0.46, "largest_force_left_eV_per_angstrom": 0.025, "dopants": {"Ba": {"effective_coordination_number": 5.76, "oxygen_bond_angstrom": 2.773, "share_of_its_oxygens_on_Si": 0.86, "share_of_its_oxygens_on_Hf": 0.36}, "Ho": {"effective_coordination_number": 5.52, "oxygen_bond_angstrom": 2.246, "share_of_its_oxygens_on_Si": 0.5, "share_of_its_oxygens_on_Hf": 0.54}}, "Si_O_Si_bridges": 38, "oxygens_on_one_Si": 19, "O_O_bonds": 0}, "structure_from_the_learned_potentials": {"cell_angstrom": [10.5, 10.5, 29.0], "elements": "O Si O Si O O Si Si O Si O Si O O O O Si O O O O Si Si O O O Si O O O O O Si O O O O Si O O O O Si O O Si Si Si O O O Si O O Si O O O O O O Si Si O O O O O Si Si Si Si O O O O O Hf O Hf O Hf O O O O Hf O O O Hf O O O Hf Hf O O O O O Hf O O O Hf O O O O O Hf Hf Hf Hf Hf Hf O O Hf O O O O Hf Hf O Hf O O Hf O Hf O O O O Hf Hf Hf O O O O O Ho O Ho Ho O Ba O Ho O O O O O Ho O O Ho Ba", "tags": "1100011110000011101010000110011010101000100101000000110010011111111111001212111211112212122112111112212212221221121221222122121222221111221212111111111111111111111", "positions_angstrom": [[9.549, 9.738, 14.056], [6.464, 2.432, 11.024], [5.775, 4.204, 5.393], [0.482, 7.724, 6.036], [7.397, 4.171, 7.403], [2.962, 3.828, 9.822], [5.411, 10.125, 10.801], [4.131, 7.805, 12.139], [5.594, 3.579, 11.704], [7.151, 4.893, 5.956], [1.87, 5.605, 8.271], [2.647, 4.184, 8.282], [4.549, 8.046, 6.294], [10.038, 4.964, 7.267], [6.715, 2.494, 9.422], [6.932, 5.19, 10.267], [6.798, 6.314, 9.27], [0.224, 9.252, 5.492], [7.784, 7.56, 9.393], [6.677, 8.81, 7.407], [5.721, 1.043, 11.479], [1.114, 0.074, 5.944], [10.056, 5.0, 5.636], [2.691, 8.866, 8.197], [0.391, 0.531, 7.312], [9.243, 5.47, 12.135], [2.638, 8.056, 14.956], [0.072, 7.45, 7.612], [1.223, 1.496, 5.163], [10.268, 5.848, 9.81], [10.06, 1.112, 12.316], [8.544, 4.627, 5.132], [2.726, 9.13, 9.817], [0.797, 4.043, 5.156], [3.968, 3.664, 14.092], [3.434, 2.932, 5.447], [6.715, 9.887, 9.838], [5.918, 7.465, 6.925], [4.088, 4.281, 7.546], [10.306, 6.548, 5.154], [3.788, 7.163, 15.656], [8.363, 1.619, 7.497], [0.286, 5.98, 8.292], [1.398, 5.31, 11.886], [2.669, 10.062, 5.998], [5.249, 3.788, 15.042], [9.507, 0.617, 8.12], [7.537, 9.067, 8.752], [5.611, 6.534, 8.217], [2.092, 7.518, 5.984], [8.942, 9.605, 8.224], [4.738, 3.371, 6.35], [8.012, 2.449, 11.566], [9.612, 1.167, 9.673], [7.131, 2.637, 7.887], [1.788, 3.089, 7.409], [10.376, 3.355, 10.878], [5.706, 2.26, 7.12], [6.842, 6.506, 5.988], [6.693, 4.105, 14.345], [4.026, 10.155, 9.988], [9.52, 1.999, 11.071], [4.654, 7.41, 16.999], [4.681, 6.307, 12.31], [3.186, 8.393, 13.409], [3.236, 7.828, 10.766], [2.366, 9.322, 15.929], [1.333, 9.52, 10.418], [9.958, 0.803, 13.929], [10.465, 4.949, 11.232], [1.808, 2.898, 5.772], [3.081, 8.616, 6.632], [1.802, 2.634, 19.945], [1.98, 8.956, 23.864], [6.712, 3.007, 18.946], [5.48, 8.954, 23.86], [5.773, 8.04, 19.95], [0.39, 6.895, 19.72], [10.41, 5.478, 18.316], [3.731, 2.557, 23.426], [3.75, 3.369, 18.59], [3.55, 1.502, 19.645], [0.358, 0.106, 18.088], [4.234, 6.176, 18.083], [3.733, 4.026, 22.035], [7.232, 4.025, 22.044], [5.423, 4.425, 18.329], [1.989, 6.513, 23.809], [5.457, 5.424, 20.178], [0.23, 4.029, 22.048], [7.229, 2.552, 23.431], [7.315, 5.523, 18.2], [5.412, 0.604, 20.09], [8.979, 6.512, 23.816], [4.01, 7.201, 19.845], [0.203, 1.385, 19.672], [3.97, 8.521, 18.009], [9.595, 5.186, 15.377], [1.933, 5.45, 20.061], [1.984, 3.705, 23.856], [7.234, 1.3, 21.845], [7.25, 1.548, 16.044], [3.738, 6.555, 21.85], [0.222, 1.303, 21.85], [7.699, 0.523, 17.755], [5.483, 5.144, 22.332], [0.228, 9.275, 22.05], [7.233, 6.553, 21.854], [5.358, 4.845, 16.314], [3.729, 9.274, 22.044], [8.978, 3.704, 23.864], [8.795, 4.003, 18.68], [1.767, 4.135, 18.505], [3.731, 7.806, 23.437], [2.133, 9.486, 18.159], [0.23, 7.808, 23.444], [8.98, 5.145, 22.34], [2.028, 0.115, 20.14], [5.481, 1.261, 23.796], [7.23, 7.805, 23.44], [3.729, 1.3, 21.844], [8.984, 0.017, 20.145], [7.232, 9.272, 22.046], [5.482, 6.51, 23.81], [0.255, 6.436, 16.318], [0.228, 2.557, 23.434], [8.984, 2.51, 19.971], [5.481, 10.388, 22.327], [0.232, 6.555, 21.858], [8.978, 8.956, 23.868], [1.978, 10.392, 22.333], [5.478, 3.703, 23.857], [7.305, 6.769, 19.829], [2.132, 8.05, 19.831], [8.3, 3.341, 16.802], [9.008, 7.827, 19.586], [1.978, 1.265, 23.801], [8.978, 10.392, 22.334], [7.309, 1.219, 19.698], [1.983, 5.145, 22.334], [3.184, 0.713, 17.886], [8.976, 1.262, 23.807], [1.261, 7.232, 14.774], [0.134, 2.904, 18.078], [8.86, 5.326, 20.301], [7.469, 5.72, 15.854], [5.433, 2.397, 15.933], [7.666, 8.729, 14.82], [7.085, 5.252, 12.501], [6.199, 7.61, 16.643], [0.365, 8.03, 12.151], [0.658, 7.928, 17.842], [3.472, 4.445, 11.835], [8.963, 7.672, 16.343], [1.526, 4.674, 16.554], [8.822, 1.709, 14.745], [6.526, 10.491, 15.146], [7.271, 6.858, 13.957], [10.339, 3.178, 15.807], [5.336, 8.926, 11.923], [0.789, 1.441, 14.638], [9.184, 9.264, 17.98], [3.412, 1.004, 15.064]]}, "structure_after_r2SCAN": {"cell_angstrom": [10.5, 10.5, 29.0], "elements": "O Si O Si O O Si Si O Si O Si O O O O Si O O O O Si Si O O O Si O O O O O Si O O O O Si O O O O Si O O Si Si Si O O O Si O O Si O O O O O O Si Si O O O O O Si Si Si Si O O O O O Hf O Hf O Hf O O O O Hf O O O Hf O O O Hf Hf O O O O O Hf O O O Hf O O O O O Hf Hf Hf Hf Hf Hf O O Hf O O O O Hf Hf O Hf O O Hf O Hf O O O O Hf Hf Hf O O O O O Ho O Ho Ho O Ba O Ho O O O O O Ho O O Ho Ba", "tags": "1100011110000011101010000110011010101000100101000000110010011111111111001212111211112212122112111112212212221221121221222122121222221111221212111111111111111111111", "positions_angstrom": [[9.585, 9.607, 13.953], [6.494, 2.416, 11.001], [5.775, 4.204, 5.393], [0.482, 7.724, 6.036], [7.397, 4.171, 7.403], [2.949, 3.795, 9.807], [5.461, 10.145, 10.778], [4.21, 7.764, 11.98], [5.617, 3.605, 11.576], [7.151, 4.893, 5.956], [1.87, 5.605, 8.271], [2.647, 4.184, 8.282], [4.549, 8.046, 6.294], [10.038, 4.964, 7.267], [6.721, 2.415, 9.405], [7.1, 5.103, 10.12], [6.825, 6.288, 9.23], [0.224, 9.252, 5.492], [7.752, 7.571, 9.418], [6.677, 8.81, 7.407], [5.768, 1.036, 11.52], [1.114, 0.074, 5.944], [10.056, 5.0, 5.636], [2.691, 8.866, 8.197], [0.391, 0.531, 7.312], [9.285, 5.445, 12.104], [2.702, 7.949, 14.729], [0.072, 7.45, 7.612], [1.223, 1.496, 5.163], [10.277, 5.841, 9.806], [10.055, 0.992, 12.192], [8.544, 4.627, 5.132], [2.788, 9.162, 9.792], [0.797, 4.043, 5.156], [4.023, 3.573, 13.886], [3.434, 2.932, 5.447], [6.768, 9.947, 9.821], [5.918, 7.465, 6.925], [4.088, 4.281, 7.546], [10.306, 6.548, 5.154], [3.88, 7.061, 15.381], [8.363, 1.619, 7.497], [0.286, 5.98, 8.292], [1.446, 5.309, 11.84], [2.669, 10.062, 5.998], [5.321, 3.704, 14.81], [9.507, 0.617, 8.12], [7.537, 9.067, 8.752], [5.611, 6.534, 8.217], [2.092, 7.518, 5.984], [8.942, 9.605, 8.224], [4.738, 3.371, 6.35], [8.045, 2.478, 11.532], [9.636, 1.188, 9.638], [7.131, 2.637, 7.887], [1.788, 3.089, 7.409], [10.434, 3.33, 10.889], [5.706, 2.26, 7.12], [6.842, 6.506, 5.988], [6.771, 3.984, 14.116], [4.08, 10.197, 9.963], [9.544, 1.994, 11.034], [4.74, 7.281, 16.73], [4.765, 6.268, 12.135], [3.233, 8.343, 13.21], [3.347, 7.808, 10.604], [2.425, 9.21, 15.695], [1.431, 9.56, 10.46], [10.013, 0.662, 13.791], [10.51, 4.927, 11.213], [1.808, 2.898, 5.772], [3.081, 8.616, 6.632], [1.869, 2.488, 19.636], [2.05, 8.789, 23.544], [6.784, 2.84, 18.633], [5.551, 8.787, 23.54], [5.832, 7.874, 19.67], [0.462, 6.756, 19.421], [10.485, 5.334, 18.024], [3.801, 2.389, 23.106], [3.827, 3.224, 18.298], [3.631, 1.362, 19.33], [0.427, -0.04, 17.79], [4.313, 6.036, 17.792], [3.804, 3.859, 21.715], [7.303, 3.858, 21.724], [5.5, 4.272, 18.015], [2.059, 6.346, 23.489], [5.529, 5.251, 19.865], [0.3, 3.862, 21.728], [7.3, 2.385, 23.111], [7.382, 5.378, 17.901], [5.485, 0.448, 19.781], [9.05, 6.345, 23.496], [4.061, 7.048, 19.551], [0.272, 1.239, 19.363], [4.041, 8.383, 17.737], [9.658, 5.052, 15.11], [2.018, 5.311, 19.747], [2.054, 3.537, 23.536], [7.305, 1.132, 21.525], [7.285, 1.444, 15.8], [3.809, 6.387, 21.53], [0.293, 1.136, 21.53], [7.784, 0.351, 17.45], [5.553, 4.976, 22.012], [0.298, 9.107, 21.73], [7.304, 6.385, 21.534], [5.437, 4.803, 16.03], [3.799, 9.107, 21.724], [9.049, 3.536, 23.544], [8.863, 3.85, 18.391], [1.847, 3.986, 18.206], [3.802, 7.638, 23.117], [2.204, 9.351, 17.867], [0.3, 7.64, 23.124], [9.051, 4.977, 22.02], [2.108, -0.024, 19.826], [5.552, 1.093, 23.476], [7.301, 7.637, 23.12], [3.8, 1.132, 21.524], [9.058, -0.147, 19.824], [7.303, 9.104, 21.726], [5.552, 6.343, 23.49], [0.309, 6.293, 16.055], [0.299, 2.389, 23.114], [9.049, 2.349, 19.673], [5.552, 10.221, 22.007], [0.303, 6.388, 21.538], [9.049, 8.788, 23.548], [2.049, 10.224, 22.013], [5.548, 3.535, 23.537], [7.37, 6.624, 19.518], [2.187, 7.91, 19.549], [8.36, 3.242, 16.518], [9.075, 7.675, 19.277], [2.049, 1.097, 23.481], [9.049, 10.224, 22.014], [7.377, 1.057, 19.381], [2.054, 4.978, 22.014], [3.276, 0.575, 17.58], [9.047, 1.094, 23.487], [1.337, 7.116, 14.546], [0.194, 2.762, 17.783], [8.919, 5.175, 19.99], [7.566, 5.608, 15.608], [5.48, 2.343, 15.749], [7.662, 8.624, 14.67], [7.144, 5.197, 12.336], [6.288, 7.517, 16.403], [0.357, 7.988, 12.037], [0.722, 7.793, 17.556], [3.509, 4.439, 11.766], [9.013, 7.515, 16.097], [1.597, 4.525, 16.268], [8.886, 1.589, 14.567], [6.525, 10.426, 14.875], [7.283, 6.797, 13.766], [10.4, 3.06, 15.555], [5.409, 8.895, 11.837], [0.858, 1.299, 14.464], [9.271, 9.12, 17.702], [3.534, 0.872, 14.787]]}, "notes_on_the_results": {"known_limit": "Where our DFT code holds a lanthanide's 4f shell in the core, it uses pslibrary's PAW files with an added f projector. That projector was set by agreement with VASP, so a repeat in VASP isn't wholly independent. "}, "run_times": ["melt and quench of 2 cells with the learned potential PET-MAD, 64 runs (163 atoms): 2,783 to 5,676 s each on 4 vCPUs (AMD EPYC, Intel Xeon).", "r²SCAN relaxation in our DFT code, 128 runs (163 atoms): 131 to 1,271 s each on 16 vCPUs (AMD EPYC, Intel Xeon).", "HSE06 single point in our DFT code, 4 runs (163 atoms): 660 to 1,453 s each on 16 vCPUs (Intel Xeon)."]}